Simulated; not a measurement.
{"formula": "HfNI", "space_group": "R-3m", "property": "relaxed structure and formation energy", "method": {"name": "r²SCAN+rVV10", "program": "our DFT code", "known_error": "On layered crystals in our tests, it missed measured formation enthalpies by 0.08 eV per atom and volumes by 1.9% on average. Its competing phases and elements may have used one too. Put on one zero, their energies agreed within 0.13 meV per atom in nine of ten, but about one magnetic run in fifty ended in another state."}, "notes": ["A learned potential took the relaxation's first steps, and DFT finished it. No distortion of lower symmetry was looked for, except any that an order of spins or orbitals brings, so the crystal may be unstable against one.", "The values with spin–orbit coupling rest on a further run, with no atom moved. All the others leave it out. In our tests on six compounds, our DFT code and VASP differed by 0.01 eV per atom on average in the coupling's effect on the formation energy.", "The hull is built from a list of measured and predicted phases of these elements, in the same method. Most of those were relaxed by a learned potential and then loosely by DFT, which in a few left the potential's cell as it was.", "In our tests the cohesive energies of 22 transition metals missed by 0.4 eV per atom on average, and a compound carries its elements' errors in proportion.", "The formation energy is relative to hcp Hf, N₂ molecules and solid I₂.", "A real form can lie above another if it is made at high pressure or temperature. DFT can also misrank two forms, as r²SCAN puts rutile above anatase, and hcp Co above bcc.", "The gap in r²SCAN+rVV10 is typically 20 to 30% too narrow, by our tests.", "With spin–orbit coupling a gap in r²SCAN+rVV10 is usually too narrow, so it needn't be nearer the real one than the gap without."], "values": {"formation_energy_eV_per_atom": -1.64, "energy_above_hull_meV_per_atom": 40, "cohesive_energy_eV_per_atom": 5.95, "band_gap_eV": 1.21, "gap_is_direct": false, "least_direct_gap_eV": 2.5, "density_g_per_cm3": 8.58, "volume_Å3_per_atom": 20.59, "magnetic_order": "none", "formation_energy_with_spin_orbit_eV_per_atom": -1.626, "band_gap_with_spin_orbit_eV": 0.81, "least_direct_gap_with_spin_orbit_eV": 2.08, "dimensions_of_bonding": 2, "is_polar": false, "nearest_neighbours_Å": {"Hf–N": 2.13, "Hf–I": 3.06}, "neighbours": {"Hf": "4 N (1 at 2.13 and 3 at 2.17 Å) and 3 I at 3.06 Å", "N": "4 Hf (1 at 2.13 and 3 at 2.17 Å)", "I": "3 Hf at 3.06 Å"}, "shortest_distances_of_other_pairs_Å": {"Hf–Hf": 3.31}, "lowest_mixture_of_other_formulas": [{"formula": "Hf3N4", "space_group": "Pnma", "share_of_atoms": 0.583, "formation_energy_eV_per_atom": -1.947, "structure_is_from": "the Materials Project"}, {"formula": "HfI4", "space_group": "C2/c", "share_of_atoms": 0.417, "formation_energy_eV_per_atom": -1.024, "structure_is_from": "the Materials Project"}], "energy_above_that_mixture_meV_per_atom": -77}, "structure": {"cell": {"a": 3.688, "c": 31.475}, "sites": [["Hf", "6c", 0, 0, 0.2068], ["N", "6c", 0, 0, 0.1392], ["I", "6c", 0, 0, 0.3901]], "relaxed_in": "r²SCAN+rVV10", "before_relaxation": {"source": "a calculated one from the Materials Project", "space_group": "R-3m", "cell": {"a": 3.693, "c": 32.336}, "sites": [["Hf", "6c", 0, 0, 0.2056], ["N", "6c", 0, 0, 0.1399], ["I", "6c", 0, 0, 0.393]]}}, "notes_on_the_results": {"notes": ["Through its 4 N and 3 I, Hf shares edges with 9 Hf.", "The strongest bonds, judged by their lengths, form layers, and the shortest contact between those is I–I at 4.16 Å.", "The crystal lies 40 meV per atom above another structure of this formula, one built by analogy with a form of ZrNI, in space group Pmmn. That structure has a formation energy of −1.680 eV per atom and 23.7 Å³ per atom, and is listed with 6 atoms in its primitive cell. On its own mesh of k-points, that structure's gap is 2.1 eV in r²SCAN+rVV10.", "The relaxed crystal is itself among the listed phases, one from the Materials Project, and the Materials Project or the COD lists a sample in its space group.", "No moments survive from a start with parallel spins.", "The band gap is indirect, from the zone-boundary point k = (0, 0, 1.5) to a point near k = (0.33, 0.32, 0.34). The least direct gap lies at a point near k = (0.33, 0.32, 0.34). Here k is in the reciprocal axes of the conventional cell."]}, "run_times": {"relaxation_and_ground_state": ["Our DFT code, r²SCAN+rVV10 single point, 2 runs (6 atoms): 5 s (64 k-points) and 12 s (100 k-points, spin-polarised) on 4 vCPUs.", "Our DFT code, r²SCAN+rVV10 relaxation, 2 runs (6 atoms): 6 s (100 k-points, 7 steps) and 9 s (432 k-points, 2 steps) on 4 vCPUs.", "Our DFT code, r²SCAN+rVV10 single point with band energies, 3 runs (6 atoms, 100 k-points): from 4 s (bands at 22 k-points) to 11 s (bands at 30 k-points) on 4 vCPUs (Intel Xeon), summing to 21 s.", "Our DFT code, r²SCAN+rVV10+SOC single point with band energies, 2 runs (6 atoms, 64 k-points): 12 s (bands at 11 k-points) and 27 s (with a search for the band edges over many further k-points) on 4 vCPUs (Intel Xeon).", "Together these used 6.1 vCPU-minutes."]}}